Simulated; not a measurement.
{"series": "A free film of tetragonal (P4₂/nmc) Hf0.5Zr0.5O2 with (101) faces, 6 layers of cations thick, at its crystal's own lattice, with both faces ended alike", "what_changes": "the ending", "about": "These values are gathered from the members' own records, and the series may have further members that aren't given here. A pair of members is compared in the methods that have both. The methods disagree on it if two put it in opposite orders, each by more than any stated margin, and it's otherwise too close to tell if one is within that margin. Signs are counted likewise. A percentage is null where the mean size is within the margin. Agreement between methods doesn't show that they're right.", "quantities": [{"quantity": "the film's gap, in eV", "methods_and_checks": [{"for": ["bare"], "about": "Single points, in VASP unless another code is named, on r²SCAN+rVV10 structures that the learned potential PET-MAD searched, at 0 K with static nuclei. One-shot HSE06 is HSE06's energy and levels on r²SCAN+rVV10's orbitals, without self-consistency. The crystals' ionisation energies in HSE06, one-shot or self-consistent, against 9 from photoemission on oxides and GaN: 7% off on average (our mark is 10%), and 3 are too large in size; the changes between them are 71% off (mark 50%), and 24 of 27 go the right way. This missed our marks. A search with twice the effort, from another seed, found a lower form, by over 0.02 J/m², in 0 of 40 bare films that keep their phase. The largest gain was 0.00 J/m², or 0% of their mean surface energy. The records give the forms so found, but a film with no such start may have missed as much. One-shot gaps are wider than self-consistent ones by 10% in TiO2, 32% in CeO2, and within 5% of them in our other compounds that had both."}, {"for": ["2 × (H2O taken up) on each face"], "about": "Single points, in VASP unless another code is named, on r²SCAN+rVV10 structures that the learned potential PET-MAD searched, at 0 K with static nuclei. One-shot HSE06 is HSE06's energy and levels on r²SCAN+rVV10's orbitals, without self-consistency. The crystals' ionisation energies in HSE06, one-shot or self-consistent, against 9 from photoemission on oxides and GaN: 7% off on average (our mark is 10%), and 3 are too large in size; the changes between them are 71% off (mark 50%), and 24 of 27 go the right way. This missed our marks. A search with twice the effort, from another seed, found a lower form, by over 0.02 J/m², in 3 of 34 films with an ending or moved ions that keep their phase. The largest gain was 0.09 J/m², or 8% of their mean surface energy. The records give the forms so found, but a film with no such start may have missed as much. With hydrogen on the faces, the levels depend on which of several nearly tied arrangements is lowest. In 33 of our first 94 watered films with several forms, those within 0.1 eV of each other differed by over 0.5 eV in the vacuum's step, and by up to 1.9 eV, or 30% of an ionisation energy. One-shot gaps are wider than self-consistent ones by 10% in TiO2, 32% in CeO2, and within 5% of them in our other compounds that had both."}], "members": [{"member": "bare", "r²SCAN+rVV10": 4.37, "one-shot HSE06": 5.63}, {"member": "2 × (H2O taken up) on each face", "r²SCAN+rVV10": 4.56, "one-shot HSE06": 5.84}], "agreement": {"margin": 0.05, "one-shot HSE06 against r²SCAN+rVV10": {"on_each_member's_sign": {"agree": 2, "disagree": 0}, "on_each_pair's_order": {"agree": 1, "disagree": 0}, "mean_difference": 1.27, "mean_absolute_difference_as_percent_of_the_mean_size": 28.4, "mean_absolute_difference_in_changes_between_members_as_percent_of_their_mean_size": 10.5}}}, {"quantity": "the crystal's ionisation energy through the film's faces, as their mean, in eV", "methods_and_checks": [{"for": ["bare"], "about": "Single points, in VASP unless another code is named, on r²SCAN+rVV10 structures that the learned potential PET-MAD searched, at 0 K with static nuclei. One-shot HSE06 is HSE06's energy and levels on r²SCAN+rVV10's orbitals, without self-consistency. The crystals' ionisation energies in HSE06, one-shot or self-consistent, against 9 from photoemission on oxides and GaN: 7% off on average (our mark is 10%), and 3 are too large in size; the changes between them are 71% off (mark 50%), and 24 of 27 go the right way. This missed our marks. A search with twice the effort, from another seed, found a lower form, by over 0.02 J/m², in 0 of 40 bare films that keep their phase. The largest gain was 0.00 J/m², or 0% of their mean surface energy. The records give the forms so found, but a film with no such start may have missed as much. One-shot gaps are wider than self-consistent ones by 10% in TiO2, 32% in CeO2, and within 5% of them in our other compounds that had both."}, {"for": ["2 × (H2O taken up) on each face"], "about": "Single points, in VASP unless another code is named, on r²SCAN+rVV10 structures that the learned potential PET-MAD searched, at 0 K with static nuclei. One-shot HSE06 is HSE06's energy and levels on r²SCAN+rVV10's orbitals, without self-consistency. The crystals' ionisation energies in HSE06, one-shot or self-consistent, against 9 from photoemission on oxides and GaN: 7% off on average (our mark is 10%), and 3 are too large in size; the changes between them are 71% off (mark 50%), and 24 of 27 go the right way. This missed our marks. A search with twice the effort, from another seed, found a lower form, by over 0.02 J/m², in 3 of 34 films with an ending or moved ions that keep their phase. The largest gain was 0.09 J/m², or 8% of their mean surface energy. The records give the forms so found, but a film with no such start may have missed as much. With hydrogen on the faces, the levels depend on which of several nearly tied arrangements is lowest. In 33 of our first 94 watered films with several forms, those within 0.1 eV of each other differed by over 0.5 eV in the vacuum's step, and by up to 1.9 eV, or 30% of an ionisation energy. One-shot gaps are wider than self-consistent ones by 10% in TiO2, 32% in CeO2, and within 5% of them in our other compounds that had both."}], "members": [{"member": "bare", "r²SCAN+rVV10": 7.62, "one-shot HSE06": 8.32}, {"member": "2 × (H2O taken up) on each face", "r²SCAN+rVV10": 7.16, "one-shot HSE06": 7.86}], "agreement": {"margin": 0.05, "one-shot HSE06 against r²SCAN+rVV10": {"on_each_member's_sign": {"agree": 2, "disagree": 0}, "on_each_pair's_order": {"agree": 1, "disagree": 0}, "mean_difference": 0.7, "mean_absolute_difference_as_percent_of_the_mean_size": 9.5, "mean_absolute_difference_in_changes_between_members_as_percent_of_their_mean_size": 0.0}}}, {"quantity": "the mean surface stress, in N/m", "methods_and_checks": [{"for": ["bare"], "about": "Single points, in VASP unless another code is named, on r²SCAN+rVV10 structures that the learned potential PET-MAD searched, at 0 K with static nuclei. One-shot HSE06 is HSE06's energy and levels on r²SCAN+rVV10's orbitals, without self-consistency. It hasn't been checked against measurements. A search with twice the effort, from another seed, found a lower form, by over 0.02 J/m², in 0 of 40 bare films that keep their phase. The largest gain was 0.00 J/m², or 0% of their mean surface energy. The records give the forms so found, but a film with no such start may have missed as much."}, {"for": ["2 × (H2O taken up) on each face"], "about": "Single points, in VASP unless another code is named, on r²SCAN+rVV10 structures that the learned potential PET-MAD searched, at 0 K with static nuclei. One-shot HSE06 is HSE06's energy and levels on r²SCAN+rVV10's orbitals, without self-consistency. It hasn't been checked against measurements. A search with twice the effort, from another seed, found a lower form, by over 0.02 J/m², in 3 of 34 films with an ending or moved ions that keep their phase. The largest gain was 0.09 J/m², or 8% of their mean surface energy. The records give the forms so found, but a film with no such start may have missed as much."}], "members": [{"member": "bare", "r²SCAN+rVV10": 5.29}, {"member": "2 × (H2O taken up) on each face", "r²SCAN+rVV10": 1.61}]}]}